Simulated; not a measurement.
{"formula": "Mn2GaAl", "space_group": "P4/mmm", "property": "plasma frequency and Fermi velocity", "method": {"name": "r²SCAN", "program": "The DFT code and BoltzTraP2 26.3.1", "known_error": "In our tests on 28 metals, its plasma frequencies missed the measured ones by 13% in the median and were mostly too high, most of all in the magnets Fe and FeSn, at 1.7 and 2.6 times the measured."}, "notes": ["BoltzTraP2 interpolated the bands from 440 irreducible k-points. The sums over the Fermi surface are at 300 K, without spin–orbit coupling. The plasma frequency is Drude's, unscreened. All electrons are taken to have one mean free path λ, which isn't calculated. Correlations that make electrons heavier are left out.", "These are the figures of the magnetic order that is given, and can change much with that order.", "The remaining notes are on the crystal's structure and ground state.", "r²SCAN can give a metal moments that are too large, or that the real one lacks, and can choose the wrong order.", "r²SCAN's large moments on Mn made several metals' volumes over 5% too large in our tests."], "caution": "The crystal's structure or ground state is in some doubt; see the notes after the results.", "values": {"plasma_frequency_eV": 3.73, "rms_fermi_velocity_1e5_m_per_s": 4.65, "resistivity_times_mean_free_path_1e-16_ohm_m2": 17.7, "lowest_plasma_frequency_eV": 2.93, "highest_plasma_frequency_eV": 4.95, "resistivity_times_mean_free_path_along_best_axis_1e-16_ohm_m2": 10.3, "resistivity_times_mean_free_path_along_worst_axis_1e-16_ohm_m2": 27.6}, "structure": {"cell": {"a": 3.915, "c": 3.646}, "sites": [["Mn", "2e", 0, 0.5, 0.5], ["Ga", "1a", 0, 0, 0], ["Al", "1c", 0.5, 0.5, 0]], "relaxed_in": "r²SCAN", "starting_structure": "a calculated one from the Alexandria database"}, "ground_state": {"method": "r²SCAN", "program": "dft", "energy_above_hull_meV_per_atom": 0, "magnetic_order": "antiferromagnetic"}, "notes_on_the_results": {"notes": ["The plasma frequency is 2.93 eV in the ab plane and 4.95 along c, with a root mean square of 3.73. On their own k-mesh, these sums have 0.34 states per eV and atom at the Fermi level.", "The resistivity times λ is 27.6 × 10⁻¹⁶ Ω m² in the ab plane and 10.3 along c, with a harmonic mean of 17.7.", "The remaining notes are on the crystal's structure and ground state.", "Against the structure on which the magnetic orders were first compared, the lowest one's relaxation strains the crystal by up to 2.9%."]}, "run_times": {"this_property": ["r²SCAN single point with band energies, 5 runs (8 atoms, 810 k-points, spin-polarised): from 13 s (bands at 175 k-points) to 19 s (bands at 320 k-points) on 16 vCPUs (AMD EPYC), summing to 79 s.", "BoltzTraP2, band interpolation and Boltzmann transport, 3 runs (8 atoms, 12 bands): from 9 s (75 irreducible k-points) to 10 s (440 irreducible k-points) on 4 vCPUs (AMD EPYC), summing to 28 s.", "Together these used 23 vCPU-minutes."]}}